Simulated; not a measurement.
{"film": "amorphous In–Ga oxide (In:Ga = 3:1)", "defect": "one added H", "series": "Added H atoms in amorphous In–Ga oxide (In:Ga = 3:1), from site to site", "method": "Plane-wave PAW DFT in our DFT code, at the one k-point (¼, ¼, ¼) and at the film's own fixed lattice. r²SCAN found the structures, with the middle of a smooth cutoff at 330 eV in the searches and then at 540 eV. HSE06, DD-PBE0 and HISS are single points at those structures, at 510 eV. DD-PBE0 has 1/ε∞ = 0.255 of exact exchange, by the film's calculated ε∞, and HISS is a double range-separated hybrid. An even number of electrons was relaxed without spin, and then tested for a lower magnetic state in r²SCAN, but in the hybrids only at saddles with a narrow gap. \"HSE06, relaxed\" is no single point, but has each structure converged again in HSE06. At each charge DFT relaxed starting structures about the site, and for a full shell that stayed there a learned potential proposed more. The lowest form at the site was taken, which needn't be the lowest in the cell. Where hops were searched, it then settled, step by step, into any lower minimum that it reaches with its electrons kept, either over less than 0.2 eV or, if that minimum is no hop away, by a way no higher than its lowest hop. Values are for the settled form unless they say otherwise. H was searched throughout one sphere, of radius 3.5 Å about an O, so its forms lie at different places. At +1 it's a hydroxyl. At −1 it was searched as H⁻ on metal, and separately as a hydroxyl beside two electrons that metals trap within 4.2 Å of the H, and a level takes the lower of those in each method unless it says otherwise. That second search mostly began by drawing two metals together as the O between them made way. It had no learned potential, hops or settling, so how fast its form arises is unknown, and charge 0 wasn't started from it. A hop moves an O or H by over 1.5 Å to another site, or changes what an H is bonded to. It keeps any trapped electrons at every minimum and saddle on its way, and in r²SCAN has a barrier back of at least 0.15 eV. Its barrier is r²SCAN's highest saddle over the start, with no zero-point energy or correction for images. Where it has several, those within 0.1 eV of that one were tested too, and some lower ones, as where its prefactor is large. Its rate adds the waiting time over any of them that lengthens the wait by a quarter or more in some method. An untested one may still be the slowest. A rate is along that one way, and counts no time in any minimum but the start. A hop's end may fall further. A single hop may be undone, so these aren't the activation energies of diffusion. Climbing-image nudged elastic bands (NEBs) ran towards the likeliest neighbouring minima. A saddle was sought at each hump, and any that converged was relaxed down both sides, until saddles, or NEBs with no hump, joined the two ends, or a few rounds had run. The lowest hops found are given, with each sort of end in turn. Rates are from harmonic transition-state theory with quantum modes and no thermal expansion, times Skodje and Truhlar's tunnelling factor for a parabolic barrier. A prefactor is one saddle's rate divided by exp(−barrier/kT), so it includes the zero-point energy, which the barrier leaves out. Every method's rate has r²SCAN's prefactor, in which any other mode within 15 cm⁻¹ of zero counts as 15. The modes are the whole cell's, at the lower cutoff. Structures and charges are r²SCAN's. In, Ga and Zn count as bonded to O within 2.65, 2.35 and 2.5 Å, and to H within 2.45, 2.2 and 2.25. A bond to O is broken or made if it passes that by 0.15 Å on both sides. Coordinates are in Å from the O, the vacant site, the H or the middle of two H.", "film's_making": "The film is modelled by 8 cubic, periodic and stoichiometric cells of 180 atoms, with no surface and no hydrogen of their own. A learned potential cooled each from a melt, at 10 K/ps from 1,900 to 700 K, at no pressure. r²SCAN relaxed the cells to zero pressure, though a cube keeps a shear stress of about 1 GPa, and aged them: it put a vacancy (neutral, and +2) or a proton at each O, or a hydride beside each metal atom, relaxed, undid that and relaxed again, and kept any form that was over 0.04 eV lower with no O–O or metal–metal bond. A wider search can still find lower ones. A sputtered or ALD film isn't made so, and its structure may differ.", "known_errors": "At 34 sites r²SCAN's search was repeated with twice the effort and another seed. Of their 50 lowest barriers, 37 stayed within 0.05 eV. The rest moved by a median of 24%, and three several-fold, mostly as the defect began in another form. At the full cutoff and with opposite finite differences, 12 hops' r²SCAN prefactors moved by 0.08 of a decade (root mean square; 20%), but the harmonic approximation itself wasn't tested. Converged again in cells eight times as large, in r²SCAN at the lower cutoff, 61 barriers moved by 0.10 eV (root mean square; 12% of their mean), and most where the defect rearranges the film widely. Nine more had saddles whose filled level lay over r²SCAN's conduction edge or within 0.3 eV of it, and at least four of those ionised. Even with their electrons kept at the defect, the nine fell by 25% on average (17% in HSE06 at those structures), and two by over 75%. At the same structures, 31 r²SCAN barriers differed in VASP by 0.05 eV (root mean square; 6%). Against the RPA at the same structures, 36 barriers of defects with H were on average 12% lower in r²SCAN, and 7 to 8% in HSE06 and DD-PBE0, while HISS's scattered by 12%. For 24 of bare vacancies, the root mean square difference was 5% in HSE06 and DD-PBE0, 10% in r²SCAN and 14% in HISS. ", "lab_check": "We found no measurement of single hops in a film, or of H⁻'s, so only H⁺'s long-range diffusion was tested. For H⁺ in crystalline In₂O₃, HSE06's diffusivity at 450 °C was 6 times the measured one, within our bar of 30 times, but its activation energy was 44% (0.21 eV) too high, which misses our bar of 25%. In amorphous InGaZnO₄, HSE06's diffusivity (a geometric mean of eight cells) was off from four measured ones by a factor of 12 (from the logarithms' root mean square), within the bar of 30, being about 12 times too low at 100 °C and 19 times too high at 400. Its activation energy was 54% (0.44 eV) over the slope through those four, which misses the bar of 25%, and the other methods' were 46 to 68% over. The search was widened after the first comparison, in which HSE06 had a factor of 14 and 61%. The four are from one study, by way of a later paper's figure, of films rich in H whose ratio we took to be 1:1:1, and don't lie on one line: deuterium's slope up to 200 °C is 0.89 eV, and H's from 300 °C is 1.29. In crystalline ZnO, where we set no bar as measured slopes disagree, HSE06's diffusivity at 300 °C was about 85 times two measured ones, which traps may lower. Models of films' anneals and transistors' drift that were built on like calculations have missed their tests against measurements.", "cell": {"atoms": "In54 Ga18 O108", "side_Å": 13.25, "film's_density_g/cm³": 6.51}, "site": "cell 8, site 134, an O that was chosen at random, apart from its cell's others", "charges": [{"charge": "+1", "start": {"hydrogen_is": "a hydroxyl", "hydrogen": [{"nearest_O_Å": 0.972, "next_O_Å": 2.05, "between_those_O_Å": 2.68, "nearest_O's_metals": "In at 2.19 Å (5 O), In at 2.21 Å (6 O)", "Bader_charge_e": 0.58}]}, "search": "15 relaxations at neighbouring places, 31 NEBs and 35 saddles", "hops": [{"hop": "the proton moves to another O", "saddles_on_the_way": 2, "H_moves_Å": [0.96], "film's_change": {"furthest_move": "Ga by 1.03 Å", "move_over_0.5_Å": "1 Ga, 3 O and 1 In", "bonds_broken": "2 In–O and 1 Ga–O", "bonds_made": "4 In–O and 2 Ga–O"}, "saddle": {"its_unstable_mode_moves_most": "H", "hydrogen": [{"nearest_O_Å": 1.195, "next_O_Å": 1.27, "between_those_O_Å": 2.39, "nearest_O's_metals": "In at 2.12 Å (4 O), In at 2.14 Å (6 O), In at 2.26 Å (6 O)", "Bader_charge_e": 0.61}], "atoms_within_3.5_Å_of_the_moving_H_xyz": "H 0.00 0.00 0.00; O -0.02 -1.03 0.61; O 0.61 1.00 -0.48; In 2.10 -0.24 0.58; O -0.62 -1.00 -2.24; In 0.02 -2.60 -0.84; O 2.06 -1.28 -1.33; In -1.47 -0.93 2.15; In 0.09 2.82 0.39; In 1.15 0.16 -2.62; O -2.95 -0.51 -0.40; Ga -2.27 -0.25 -2.05; O -1.02 0.96 2.74; O -2.04 2.66 0.64", "imaginary_wavenumber_cm⁻¹": 960}, "end": {"hydrogen_is": "a hydroxyl", "hydrogen": [{"nearest_O_Å": 0.985, "next_O_Å": 1.9, "between_those_O_Å": 2.67, "nearest_O's_metals": "In at 2.19 Å (6 O), In at 2.25 Å (6 O), In at 2.35 Å (6 O)", "Bader_charge_e": 0.6}]}, "end_over_the_start_eV": {"r²SCAN": 0.31, "HSE06": 0.49, "DD-PBE0": 0.5, "HISS": 0.71, "HSE06, relaxed": 0.49}, "barrier_eV": {"r²SCAN": 0.5, "HSE06": 0.69, "DD-PBE0": 0.71, "HISS": 0.97, "HSE06, relaxed": 0.69}, "barrier's_range_across_methods": {"eV": 0.47, "percent_of_their_mean": 66}, "zero-point_change_eV": -0.19, "rates": {"100 °C": {"prefactor_THz": 7800.0, "log10_of_the_rate_per_second": {"r²SCAN": 9.1, "HSE06": 6.5, "DD-PBE0": 6.3, "HISS": 2.8, "HSE06, relaxed": 6.6}, "range_in_decades": 6.4, "H's_rate_over_D's": 3.1}, "250 °C": {"prefactor_THz": 2200.0, "log10_of_the_rate_per_second": {"r²SCAN": 10.5, "HSE06": 8.7, "DD-PBE0": 8.5, "HISS": 6.0, "HSE06, relaxed": 8.7}, "range_in_decades": 4.5, "H's_rate_over_D's": 2.5}, "400 °C": {"prefactor_THz": 1200.0, "log10_of_the_rate_per_second": {"r²SCAN": 11.3, "HSE06": 9.9, "DD-PBE0": 9.8, "HISS": 7.8, "HSE06, relaxed": 9.9}, "range_in_decades": 3.5, "H's_rate_over_D's": 2.2}}, "notes": ["Its prefactor is unusually large, as the modes are much softer at the saddle. The harmonic rate may be too high, or another of its saddles may limit it."]}, {"hop": "the proton moves to another O", "saddles_on_the_way": 3, "H_moves_Å": [3.21], "film's_change": {"furthest_move": "Ga by 0.99 Å", "move_over_0.5_Å": "1 Ga, 1 In and 1 O", "bonds_broken": "2 In–O and 1 Ga–O", "bonds_made": "1 In–O and 2 Ga–O"}, "saddle": {"its_unstable_mode_moves_most": "H", "hydrogen": [{"nearest_O_Å": 1.219, "next_O_Å": 1.23, "between_those_O_Å": 2.39, "nearest_O's_metals": "In at 2.11 Å (5 O), In at 2.20 Å (6 O), In at 2.30 Å (5 O)", "Bader_charge_e": 0.59}], "atoms_within_3.5_Å_of_the_moving_H_xyz": "H 0.00 0.00 0.00; O -0.58 1.04 -0.25; O 0.16 -1.05 0.63; In -0.87 0.36 1.92; In -1.92 0.47 -1.78; O -0.32 -0.68 -2.58; O 1.60 1.87 1.17; In 0.54 -2.29 -1.45; O 2.27 -1.00 -1.42; In 2.82 0.55 0.10; In -0.05 3.05 0.48; In 1.36 -2.54 1.73; O 2.85 -0.95 1.64; In 1.55 0.43 -3.03; O -2.97 -0.04 1.83", "imaginary_wavenumber_cm⁻¹": 1078}, "end": {"hydrogen_is": "a hydroxyl", "hydrogen": [{"nearest_O_Å": 0.967, "next_O_Å": 2.2, "between_those_O_Å": 2.77, "nearest_O's_metals": "In at 2.19 Å (5 O), In at 2.22 Å (6 O), In at 2.35 Å (6 O)", "Bader_charge_e": 0.56}]}, "end_over_the_start_eV": {"r²SCAN": 0.35, "HSE06": 0.39, "DD-PBE0": 0.4, "HISS": 0.45, "HSE06, relaxed": 0.37}, "barrier_eV": {"r²SCAN": 0.7, "HSE06": 0.77, "DD-PBE0": 0.78, "HISS": 0.9, "HSE06, relaxed": 0.76}, "barrier's_range_across_methods": {"eV": 0.2, "percent_of_their_mean": 26}, "zero-point_change_eV": -0.17, "rates": {"100 °C": {"prefactor_THz": 15000.0, "log10_of_the_rate_per_second": {"r²SCAN": 6.7, "HSE06": 5.8, "DD-PBE0": 5.6, "HISS": 4.0, "HSE06, relaxed": 5.9}, "range_in_decades": 2.8, "H's_rate_over_D's": 5.7}, "250 °C": {"prefactor_THz": 3200.0, "log10_of_the_rate_per_second": {"r²SCAN": 8.8, "HSE06": 8.1, "DD-PBE0": 8.0, "HISS": 6.8, "HSE06, relaxed": 8.2}, "range_in_decades": 2.0, "H's_rate_over_D's": 3.3}, "400 °C": {"prefactor_THz": 1500.0, "log10_of_the_rate_per_second": {"r²SCAN": 9.9, "HSE06": 9.4, "DD-PBE0": 9.3, "HISS": 8.4, "HSE06, relaxed": 9.5}, "range_in_decades": 1.5, "H's_rate_over_D's": 2.6}}, "notes": ["Its prefactor is unusually large, as the modes are much softer at the saddle. The harmonic rate may be too high, or another of its saddles may limit it."]}, {"hop": "the proton moves to another O", "saddles_on_the_way": 4, "H_moves_Å": [3.86], "film's_change": {"furthest_move": "O by 0.69 Å", "move_over_0.5_Å": "2 O and 1 In", "bonds_broken": "2 In–O", "bonds_made": "3 In–O"}, "saddle": {"its_unstable_mode_moves_most": "H", "hydrogen": [{"nearest_O_Å": 1.16, "next_O_Å": 1.36, "between_those_O_Å": 2.52, "nearest_O's_metals": "In at 2.19 Å (5 O), In at 2.23 Å (6 O), In at 2.47 Å (6 O)", "Bader_charge_e": 0.59}], "atoms_within_3.5_Å_of_the_moving_H_xyz": "H 0.00 0.00 0.00; O 0.50 1.05 -0.07; O -0.59 -1.22 -0.01; In 2.08 -0.08 -1.08; In -2.10 -0.27 1.06; O 2.06 -1.48 0.52; O -0.64 -0.08 2.61; O -2.38 0.81 -1.04; In -1.16 2.47 -0.51; In 1.50 -0.77 2.57; In 0.40 -2.99 0.65; O 1.35 -1.55 -2.55; In 1.46 2.57 1.61; O -2.56 1.99 1.14", "imaginary_wavenumber_cm⁻¹": 816}, "end": {"hydrogen_is": "a hydroxyl", "hydrogen": [{"nearest_O_Å": 0.995, "next_O_Å": 1.74, "between_those_O_Å": 2.72, "nearest_O's_metals": "In at 2.23 Å (5 O), In at 2.31 Å (6 O), In at 2.32 Å (6 O)", "Bader_charge_e": 0.59}]}, "end_over_the_start_eV": {"r²SCAN": 0.45, "HSE06": 0.61, "DD-PBE0": 0.61, "HISS": 0.78, "HSE06, relaxed": 0.58}, "barrier_eV": {"r²SCAN": 0.98, "HSE06": 1.13, "DD-PBE0": 1.14, "HISS": 1.34, "HSE06, relaxed": 1.11}, "barrier's_range_across_methods": {"eV": 0.36, "percent_of_their_mean": 31}, "zero-point_change_eV": -0.17, "rates": {"100 °C": {"prefactor_THz": 8500.0, "log10_of_the_rate_per_second": {"r²SCAN": 2.6, "HSE06": 0.7, "DD-PBE0": 0.5, "HISS": -2.2, "HSE06, relaxed": 0.9}, "range_in_decades": 4.8, "H's_rate_over_D's": 4.5}, "250 °C": {"prefactor_THz": 2200.0, "log10_of_the_rate_per_second": {"r²SCAN": 5.9, "HSE06": 4.5, "DD-PBE0": 4.4, "HISS": 2.4, "HSE06, relaxed": 4.6}, "range_in_decades": 3.4, "H's_rate_over_D's": 2.9}, "400 °C": {"prefactor_THz": 1100.0, "log10_of_the_rate_per_second": {"r²SCAN": 7.7, "HSE06": 6.6, "DD-PBE0": 6.5, "HISS": 5.0, "HSE06, relaxed": 6.7}, "range_in_decades": 2.7, "H's_rate_over_D's": 2.3}}, "notes": ["Its prefactor is unusually large, as the modes are much softer at the saddle. The harmonic rate may be too high, or another of its saddles may limit it."]}]}, {"charge": "−1", "start": {"hydrogen_is": "H on metal", "hydrogen": [{"nearest_O_Å": 2.539, "its_metals": "In at 1.80 Å (4 O), In at 2.04 Å (5 O)", "Bader_charge_e": -0.38}]}, "search": "22 relaxations at neighbouring places, 12 NEBs and 18 saddles", "ionising": "It can give electrons to the conduction band, as it becomes a hydroxyl. In r²SCAN the lowest such way found has its top 0.64 eV over the start. That is only an upper bound, and has no rate, since the band lies well over its true edge at this k-point.", "hops": [{"hop": "H moves among the metals", "saddles_on_the_way": 1, "H_moves_Å": [3.17], "film's_change": {"furthest_move": "O by 1.62 Å", "move_over_0.5_Å": "4 O, 2 In and 1 Ga", "bonds_broken": "2 In–O and 2 Ga–O", "bonds_made": "3 In–O and 1 Ga–O"}, "saddle": {"its_unstable_mode_moves_most": "Ga", "hydrogen": [{"nearest_O_Å": 2.379, "its_metals": "Ga at 1.86 Å (3 O), In at 1.89 Å (4 O)", "Bader_charge_e": -0.45}], "moving_O's_metals": "Ga at 1.91 Å (5 O), In at 2.09 Å (6 O), In at 2.13 Å (6 O)", "atoms_within_3.5_Å_of_the_moving_O_xyz": "O 0.00 0.00 0.00; Ga -0.05 -1.78 0.70; In 1.86 -0.16 -0.93; In -0.91 1.76 -0.79; Ga 0.89 1.24 2.02; O -1.77 -1.23 1.57; O 1.53 -2.22 -0.32; O 2.34 0.29 1.49; O 1.10 1.73 -1.92; O 0.41 2.66 0.97; O -2.93 0.78 -0.56; O -0.61 0.82 2.93; O 0.65 -2.04 2.46; O 1.27 -0.73 -3.02", "imaginary_wavenumber_cm⁻¹": 105}, "end": {"hydrogen_is": "H on metal", "hydrogen": [{"nearest_O_Å": 2.308, "its_metals": "Ga at 1.56 Å (3 O), In at 2.24 Å (5 O)", "Bader_charge_e": -0.45}]}, "end_over_the_start_eV": {"r²SCAN": 0.05, "HSE06": 0.18, "DD-PBE0": 0.18, "HISS": 0.22, "HSE06, relaxed": 0.15}, "barrier_eV": {"r²SCAN": 0.58, "HSE06": 0.61, "DD-PBE0": 0.61, "HISS": 0.56, "HSE06, relaxed": 0.61}, "barrier's_range_across_methods": {"eV": 0.05, "percent_of_their_mean": 9}, "zero-point_change_eV": -0.01, "rates": {"100 °C": {"prefactor_THz": 4.0, "log10_of_the_rate_per_second": {"r²SCAN": 4.8, "HSE06": 4.4, "DD-PBE0": 4.4, "HISS": 5.0, "HSE06, relaxed": 4.3}, "range_in_decades": 0.7, "H's_rate_over_D's": 1.1}, "250 °C": {"prefactor_THz": 3.8, "log10_of_the_rate_per_second": {"r²SCAN": 7.0, "HSE06": 6.7, "DD-PBE0": 6.7, "HISS": 7.2, "HSE06, relaxed": 6.7}, "range_in_decades": 0.5, "H's_rate_over_D's": 1.1}, "400 °C": {"prefactor_THz": 3.7, "log10_of_the_rate_per_second": {"r²SCAN": 8.2, "HSE06": 8.0, "DD-PBE0": 8.0, "HISS": 8.4, "HSE06, relaxed": 8.0}, "range_in_decades": 0.4, "H's_rate_over_D's": 1.0}}}, {"hop": "H moves among the metals", "saddles_on_the_way": 1, "H_moves_Å": [3.63], "film's_change": {"furthest_move": "O by 1.50 Å", "move_over_0.5_Å": "3 O and 2 In", "bonds_broken": "3 In–O and 1 Ga–O", "bonds_made": "4 In–O and 1 Ga–O"}, "saddle": {"its_unstable_mode_moves_most": "H", "hydrogen": [{"nearest_O_Å": 2.11, "its_metals": "In at 1.74 Å (4 O), Ga at 2.11 Å (4 O)", "Bader_charge_e": -0.36}], "atoms_within_3.5_Å_of_the_moving_H_xyz": "H 0.00 0.00 0.00; In 1.20 -1.00 0.75; Ga -0.04 1.88 0.95; O -0.77 -0.62 -1.87; O -1.78 1.30 0.76; O 1.42 0.92 1.64; In -2.04 0.98 -1.28; O -0.51 -2.52 0.56; O 0.48 2.57 -0.70; O 2.78 -1.48 -0.51; In -2.16 -1.66 1.67; In -1.30 -2.60 -1.37; Ga 0.15 -0.35 -3.39", "imaginary_wavenumber_cm⁻¹": 174}, "end": {"hydrogen_is": "H on metal", "hydrogen": [{"nearest_O_Å": 2.301, "its_metals": "In at 1.90 Å (5 O), In at 1.94 Å (4 O)", "Bader_charge_e": -0.43}]}, "end_over_the_start_eV": {"r²SCAN": 0.31, "HSE06": 0.26, "DD-PBE0": 0.26, "HISS": 0.16, "HSE06, relaxed": 0.27}, "barrier_eV": {"r²SCAN": 0.82, "HSE06": 0.76, "DD-PBE0": 0.76, "HISS": 0.68, "HSE06, relaxed": 0.75}, "barrier's_range_across_methods": {"eV": 0.14, "percent_of_their_mean": 19}, "zero-point_change_eV": 0.02, "rates": {"100 °C": {"prefactor_THz": 0.91, "log10_of_the_rate_per_second": {"r²SCAN": 0.8, "HSE06": 1.8, "DD-PBE0": 1.7, "HISS": 2.8, "HSE06, relaxed": 1.8}, "range_in_decades": 1.9, "H's_rate_over_D's": 1.1}, "250 °C": {"prefactor_THz": 1.1, "log10_of_the_rate_per_second": {"r²SCAN": 4.1, "HSE06": 4.8, "DD-PBE0": 4.8, "HISS": 5.5, "HSE06, relaxed": 4.8}, "range_in_decades": 1.4, "H's_rate_over_D's": 1.1}, "400 °C": {"prefactor_THz": 1.2, "log10_of_the_rate_per_second": {"r²SCAN": 5.9, "HSE06": 6.4, "DD-PBE0": 6.4, "HISS": 7.0, "HSE06, relaxed": 6.4}, "range_in_decades": 1.1, "H's_rate_over_D's": 1.1}}}]}], "note_on_the_runs": "A run of rough relaxations has up to four, with the time of all and the steps of the longest.", "run_times": ["rough r²SCAN relaxations of a search, in our DFT code, 10 runs (181 atoms): 98 to 502 s each on 8 vCPUs (AMD EPYC, Intel Xeon).", "rough r²SCAN bands, with their saddles and descents, in our DFT code, 43 runs (181 atoms): 85 to 2,263 s each on 8 vCPUs (AMD EPYC, Intel Xeon).", "rough r²SCAN relaxations of a search, in our DFT code (181 atoms): 193 s on 4 vCPUs (AMD EPYC).", "r²SCAN saddle search and single point, in our DFT code, 6 runs (181 atoms): 226 to 337 s each on 8 vCPUs (AMD EPYC).", "single points in HSE06, DD-PBE0, HISS, with the search for lower states, in our DFT code, 5 runs (181 atoms): 43 to 64 s each on one H100.", "HSE06 saddle search and single point, in our DFT code, 3 runs (181 atoms): 37 to 39 s each on one H100.", "r²SCAN relaxation and single point, in our DFT code, 5 runs (181 atoms): 201 to 247 s each on 8 vCPUs (AMD EPYC).", "HSE06 relaxation and single point, in our DFT code, 3 runs (181 atoms): 26 to 29 s each on one H100.", "the whole cell's rough r²SCAN force constants, by finite differences, in our DFT code, 9 runs (181 atoms): 210 to 246 s each on one H100.", "single points in HSE06, DD-PBE0, HISS, with the search for lower states, in our DFT code, 5 runs (181 atoms): 906 to 2,890 s each on 16 vCPUs (AMD EPYC, Intel Xeon).", "HSE06 saddle search and single point, in our DFT code, 2 runs (181 atoms): 2,809 to 3,155 s each on 16 vCPUs (Intel Xeon).", "HSE06 relaxation and single point, in our DFT code, 2 runs (181 atoms): 665 to 1,743 s each on 16 vCPUs (Intel Xeon).", "single points in r²SCAN, HSE06, DD-PBE0, HISS, with the search for lower states, in our DFT code, 4 runs (181 atoms): 41 to 51 s each on one H100."]}